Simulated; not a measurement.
{"film": "amorphous In–Ga oxide (In:Ga = 3:1)", "defect": "one N in place of an O", "series": "N atoms in place of O in amorphous In–Ga oxide (In:Ga = 3:1), from site to site", "method": "Plane-wave PAW DFT in our DFT code, at the one k-point (¼, ¼, ¼) and at the film's own fixed lattice. r²SCAN found the structures, with the middle of a smooth cutoff at 330 eV in the searches and then at 540 eV. HSE06, DD-PBE0 and HISS are single points at those structures, at 510 eV. DD-PBE0 has 1/ε∞ = 0.255 of exact exchange, by the film's calculated ε∞, and HISS is a double range-separated hybrid. An even number of electrons was relaxed without spin, and then tested for a lower magnetic state in r²SCAN, but not in the hybrids. \"HSE06, relaxed\" is no single point, but has each structure converged again in HSE06. At each charge DFT relaxed starting structures about the site. Where a first round of those gave a form of the wanted sort, with an even number of electrons, a learned potential proposed more. The lowest form of that sort was taken, which needn't be the lowest in the cell. Where hops were searched, it then settled, step by step, into any lower minimum that it reaches with its charge kept, either over less than 0.2 eV or, if that minimum is no hop away, by a way no higher than its lowest hop. The film wasn't annealed about it. At −1 it's the ion N³⁻ at the chosen O's site, or within 2.5 Å of it. At 0 that N has one hole, and at +1 it's bonded to a neighbouring O, wherever the two then lie. A lone N with two holes, or one that is bonded to several O, wasn't searched. A single hole counts as trapped if two atoms have at least 0.45 of its spin in r²SCAN, by Hirshfeld's moments. r²SCAN tends to spread a hole, and to distort the film too little about it. It may find none where a hybrid would, and the hybrids' single points may bind one too weakly. That, or a missed form, would make the correlation energy U too low. A formation energy has the Fermi level at the same method's conduction edge, counts N from ½N₂ and O from ½O₂ at rest, and has Kumagai and Oba's correction for a charge's images. A level (q/q′) is the Fermi level at which those charges' lowest forms tie. Unless they say otherwise, levels are counted from the same method's conduction edge in the perfect cell, with its atoms at rest, so a positive one is in the band. The valence edge is that cell's highest filled level, and a level under it means that the holes would rather be in the band. Two charges' forms may lie at different places, and what is calculated from both then includes the energy of that move. The edges are from a 2×2×2 mesh through Γ. Electrons that spread over more than a quarter of the atoms are the band's, and give no value. Atoms' charges and spins, lengths and harmonic wavenumbers are r²SCAN's, the last with all but the defect's own atoms held. A free energy adds the ideal gases, those atoms' modes and an O₂'s spin states, less the chosen O's three modes for each O of the film that those atoms include or replace, and no other change in the film's vibrations or edges. To see whether the glass itself had relaxed, each of r²SCAN's forms was undone and relaxed, which can miss a gain. A form one hop away wasn't, and may include one. It's the end of a hop that was recorded, and others may end lower. In, Ga and Zn count as bonded to O, F or N within 2.65, 2.35 and 2.5 Å, and to Cl within 0.35 more. Two anions are bonded within 2.1 Å, or 2.3 with Cl. A metal's count of O leaves out an added O₂. Its bond to O is broken or made if it passes that length by 0.15 Å on both sides. Coordinates are in Å from the middle of the defect's anions, or from the O that has most of a lone hole, as are a form's distances to the chosen site and to other forms. The film's change leaves out any atom that is added or taken out, with its bonds.", "film's_making": "The film is modelled by 8 cubic, periodic and stoichiometric cells of 180 atoms, with no surface and no hydrogen of their own. A learned potential cooled each from a melt, at 10 K/ps from 1,900 to 700 K, at no pressure. r²SCAN relaxed the cells to zero pressure, though a cube keeps a shear stress of about 1 GPa, and aged them: it put a vacancy (neutral, and +2) or a proton at each O, or a hydride beside each metal atom, relaxed, undid that and relaxed again, and kept any form that was over 0.04 eV lower with no O–O or metal–metal bond. A wider search can still find lower ones. A sputtered or ALD film isn't made so, and its structure may differ.", "known_errors": "At 30 sites of ten such defects in three compositions, r²SCAN's search was repeated with up to twice the starts and other random shakes. Of their 55 forms, 51 kept their energy within 0.05 eV. The other four differed by 0.3 to 0.5 eV (20 to 35% of r²SCAN's mean gap), two each way, so a search can miss a lower form. In cells four times as large, relaxed again in r²SCAN at the lower cutoff and with no new search, 55 formation energies moved by 0.13 eV, and 39 levels by 0.12 (root mean squares; both about 9% of that gap). Those of charged added O, of two holes and of two trapped electrons moved by up to 0.5. At the same structures, 16 r²SCAN levels differed in VASP by 0.04 eV, and 47 formation energies by 0.08 (root mean squares; 3 and 6% of that gap). From each method's conduction edge, 27 two-electron levels of added O, and of N, F or Cl in an O's place, lay on average 0.60 eV higher in r²SCAN than in the RPA with G₀W₀'s edge, and 0.42 higher in HSE06 (20 and 14% of G₀W₀'s gap). DD-PBE0's and HISS's differed from the RPA's by 2 and 4% of it (root mean squares).", "lab_check": "No energy or level of this defect in an amorphous film was compared with a measurement, so those and their trends with composition are unchecked. In crystals, the enthalpies of making Zn₃N₂, GaN and InN from their metals' oxides and N₂, with O₂ given off, were compared with measured ones, at 298 K and with r²SCAN's harmonic modes. HSE06's were 8% too low (0.39 eV for each N; a root mean square), which misses our bar of 0.2 eV, DD-PBE0's 8%, r²SCAN's 6% and HISS's 3%. HSE06's changes between metals were off by 22% of the measured changes, within our bar of 50%. In crystalline ZnO, the (0/−1) level's depth under the conduction edge was compared with a measured optical threshold. HSE06's was 45% too shallow (0.95 eV), which misses our bar of 0.3 eV, r²SCAN's 72%, DD-PBE0's 30% and HISS's 27%, though a threshold can overstate a level's depth. There HSE06 puts most of the neutral form's hole on N, as is observed. The level's change between oxides is unchecked. HSE06's gap of amorphous InGaZnO₄ is 21% under measured ones, and DD-PBE0's and HISS's are 8 to 9% over.", "cell": {"atoms": "In54 Ga18 O108", "side_Å": 13.36, "film's_density_g/cm³": 6.51}, "site": "cell 2, site 76 (InGa2), an O that was chosen at random, apart from its cell's others", "that_O_in_the_perfect_film": {"its_metals_(and_how_many_O_each_has)": "Ga at 1.81 Å (4 O), Ga at 1.99 Å (5 O), In at 2.10 Å (6 O)", "Bader_charge_e": -1.3, "electron's_potential_energy_over_the_mean_at_O_eV": -0.08, "atoms_within_3.5_Å_of_it_xyz": "O 0.00 0.00 0.00; Ga 0.24 -0.56 1.71; Ga -0.49 -1.28 -1.45; In 1.12 1.68 -0.57; O 0.16 -0.09 -2.66; O -2.27 -0.37 -1.42; Ga -2.15 1.41 -0.84; O -0.77 2.30 -1.60; O -0.59 -2.23 1.82; O 0.47 -2.78 -0.90; O 1.96 -0.41 2.23; O -0.85 0.18 3.04; O -2.50 1.84 0.92; O 0.47 2.70 1.74; O 2.60 0.85 -1.86"}, "cell's_gap_eV": {"r²SCAN": 1.31, "HSE06": 2.28, "DD-PBE0": 3.02, "HISS": 3.21, "HSE06, relaxed": 2.39}, "calculated_static_permittivity_in_the_correction": 15.0, "charges": [{"charge": "+1", "starting_structures": "33", "it_is": "N bonded to an O", "bonds": ["O–N at 1.472 Å"], "its_anions": [{"atom": "O", "its_metals_(and_how_many_O_each_has)": "Ga at 1.91 Å (4 O), In at 2.53 Å (7 O)", "Bader_charge_e": -0.84}, {"atom": "N", "its_metals_(and_how_many_O_each_has)": "Ga at 1.93 Å (3 O), Ga at 2.08 Å (4 O), In at 2.12 Å (4 O)", "Bader_charge_e": -0.85}], "from_the_chosen_site_Å": 0.82, "film's_change": {"furthest_move": "O by 1.43 Å", "move_over_0.5_Å": "3 O, 1 Ga and 2 In", "bonds_broken": "5 In–O and 2 Ga–O", "bonds_made": "1 In–O and 2 Ga–O"}, "atoms_within_3.5_Å_xyz": "O 0.14 -0.47 -0.55; N -0.14 0.47 0.55; Ga 0.30 -0.31 2.27; In 1.54 1.76 0.43; Ga -1.87 1.49 -0.01; Ga -0.58 -2.23 -0.63; O -2.34 -0.13 -0.92; In -1.03 0.20 -2.69; O -1.01 2.42 -1.43; O 2.75 0.85 -1.00; O -0.36 -2.07 2.39; O 0.95 -3.06 -0.05; O -0.91 -2.09 -2.45; O 2.07 -0.07 2.73", "its_own_atoms'_wavenumbers_cm⁻¹": [862, 650, 580, 454, 347, 285], "highest_filled_Kohn–Sham_level,_where_it's_over_the_valence_edge_and_lies_at_the_defect,_from_the_conduction_edge_eV": {"r²SCAN": -0.87, "HSE06": -1.81, "DD-PBE0": -2.54, "HISS": -2.68, "HSE06, relaxed": -1.84}, "formation_energy_eV": {"r²SCAN": 4.52, "HSE06": 4.58, "DD-PBE0": 4.92, "HISS": 5.27, "HSE06, relaxed": 4.65}, "of_which_the_images'_correction_in_r²SCAN_eV": 0.11, "to_add_for_a_free_energy_eV": {"against": "1 bar of N₂ and 0.2 bar of O₂"}}, {"charge": "0", "starting_structures": "8, of which 2 shared their charge with a band, or had no bond to hold it and 1 trapped their charge on other atoms", "its_anions": [{"atom": "N", "its_metals_(and_how_many_O_each_has)": "Ga at 1.86 Å (3 O), Ga at 2.00 Å (4 O), In at 2.14 Å (4 O)", "Bader_charge_e": -1.13, "spin": 0.78}], "atoms_with_at_least_0.1_of_the_hole's_spin": [{"atom": "N", "its_metals_(and_how_many_O_each_has)": "Ga at 1.86 Å (3 O), Ga at 2.00 Å (4 O), In at 2.14 Å (4 O)", "Bader_charge_e": -1.13, "spin": 0.78, "is_the_defect's_own_atom": true}], "from_the_chosen_site_Å": 0.16, "film's_change": {"furthest_move": "O by 0.30 Å", "bonds_made": "1 Ga–O"}, "atoms_within_3.5_Å_xyz": "N 0.00 0.00 0.00; Ga 0.12 -0.49 1.79; Ga -0.51 -1.26 -1.47; In 1.02 1.80 -0.55; O 0.10 -0.06 -2.71; O -2.35 -0.25 -1.45; Ga -2.30 1.54 -0.89; O 0.50 -2.75 -0.88; O -0.70 -2.17 1.90; O 1.84 -0.29 2.32; O -0.89 2.41 -1.63; O -0.98 0.27 3.10; O 2.51 1.00 -1.86; O -2.62 1.86 0.89; O 0.35 2.83 1.80; Ga 0.33 -3.30 0.92", "formation_energy_eV": {"r²SCAN": 4.58, "HSE06": 4.7, "DD-PBE0": 4.71, "HISS": 4.85, "HSE06, relaxed": 4.65}}, {"charge": "−1", "starting_structures": "25", "it_is": "a nitride ion", "its_anions": [{"atom": "N", "its_metals_(and_how_many_O_each_has)": "Ga at 1.86 Å (3 O), Ga at 2.01 Å (4 O), Ga at 2.06 Å (4 O), In at 2.08 Å (3 O)", "Bader_charge_e": -1.55}], "from_the_chosen_site_Å": 0.38, "film's_change": {"furthest_move": "O by 0.87 Å", "move_over_0.5_Å": "2 O", "bonds_broken": "3 In–O", "bonds_made": "2 In–O"}, "atoms_within_3.5_Å_xyz": "N 0.00 0.00 0.00; Ga 0.38 -0.64 1.71; Ga -0.23 -1.45 -1.37; Ga -1.61 1.09 -0.66; In 1.69 1.14 -0.42; O -2.04 -0.59 -1.53; O 0.49 -0.35 -2.64; O -2.12 1.71 1.09; O -0.30 -2.40 1.88; O 2.17 -0.48 2.17; O 0.74 -2.98 -0.84; O -1.08 2.20 -2.12; O -0.60 -0.02 3.19; O 0.76 2.52 1.99", "its_own_atoms'_wavenumbers_cm⁻¹": [721, 600, 475], "highest_filled_Kohn–Sham_level,_where_it's_over_the_valence_edge_and_lies_at_the_defect,_from_the_conduction_edge_eV": {"HISS": -2.72}, "formation_energy_eV": {"r²SCAN": 4.22, "HSE06": 3.96, "DD-PBE0": 3.66, "HISS": 3.77, "HSE06, relaxed": 3.88}, "of_which_the_images'_correction_in_r²SCAN_eV": 0.07, "to_add_for_a_free_energy_eV": {"against": "1 bar of N₂ and 0.2 bar of O₂", "100 °C": -0.04}}], "between_the_charges'_forms_in_r²SCAN_Å": {"+1 and 0": 0.8, "+1 and −1": 0.8, "0 and −1": 0.5}, "levels_from_the_conduction_edge_eV": {"(+1/−1)": {"r²SCAN": -0.15, "HSE06": -0.31, "DD-PBE0": -0.63, "HISS": -0.75, "HSE06, relaxed": -0.38}, "(+1/0)": {"r²SCAN": 0.06, "HSE06": 0.12, "DD-PBE0": -0.21, "HISS": -0.43, "HSE06, relaxed": 0.0}, "(0/−1)": {"r²SCAN": -0.36, "HSE06": -0.74, "DD-PBE0": -1.05, "HISS": -1.07, "HSE06, relaxed": -0.77}}, "those_levels_over_the_valence_edge_eV": {"(+1/−1)": {"r²SCAN": 1.16, "HSE06": 1.97, "DD-PBE0": 2.39, "HISS": 2.46, "HSE06, relaxed": 2.01}, "(+1/0)": {"r²SCAN": 1.37, "HSE06": 2.4, "DD-PBE0": 2.8, "HISS": 2.79, "HSE06, relaxed": 2.39}, "(0/−1)": {"r²SCAN": 0.95, "HSE06": 1.54, "DD-PBE0": 1.97, "HISS": 2.14, "HSE06, relaxed": 1.62}}, "correlation_energy_U,_the_second_electron's_level_less_the_first's_eV": {"r²SCAN": -0.43, "HSE06": -0.86, "DD-PBE0": -0.83, "HISS": -0.65, "HSE06, relaxed": -0.77}, "stablest_of_these_charges_at_the_conduction_edge,_before_any_hop": {"r²SCAN": "−1", "HSE06": "−1", "DD-PBE0": "−1", "HISS": "−1", "HSE06, relaxed": "−1"}, "those_methods_agree_on_it": true, "formation_energy_of_this_site's_bare_vacancy,_before_any_settling_elsewhere,_by_charge_eV": {"+2": {"r²SCAN": 2.79, "HSE06": 2.86, "DD-PBE0": 3.53, "HISS": 3.96, "HSE06, relaxed": 3.0}, "0": {"r²SCAN": 3.46, "HSE06": 3.29, "DD-PBE0": 3.31, "HISS": 3.75, "HSE06, relaxed": 3.2}}, "energy_of_filling_it_from_½N₂,_with_electrons_at_the_conduction_edge_eV": {"from charge 0 to −1": {"r²SCAN": 0.76, "HSE06": 0.68, "DD-PBE0": 0.35, "HISS": 0.02, "HSE06, relaxed": 0.68}, "from charge +2 to −1": {"r²SCAN": 1.43, "HSE06": 1.1, "DD-PBE0": 0.13, "HISS": -0.19, "HSE06, relaxed": 0.89}}, "notes": ["At charge −1, the film doesn't go back once the defect is undone, but in r²SCAN stays 0.16 eV over where it began."], "note_on_the_runs": "A run of rough relaxations has up to four, with the time of all and the steps of the longest.", "run_times": ["rough r²SCAN relaxations of a search, in our DFT code, 39 runs (180 atoms): 101 to 2,440 s each on 4 vCPUs (AMD EPYC, Intel Xeon).", "relaxations with a learned potential, and not DFT, 2 runs (180 atoms): 7 to 8 s each on one shared H100.", "r²SCAN relaxation and single point, in our DFT code, 5 runs (180 atoms): 212 to 360 s each on 8 vCPUs (AMD EPYC).", "single points in HSE06, DD-PBE0, HISS, with the search for lower states, in our DFT code, 3 runs (180 atoms): 44 to 134 s each on one H100.", "HSE06 relaxation and single point, in our DFT code, 3 runs (180 atoms): 26 to 53 s each on one H100.", "r²SCAN force constants by finite differences, in our DFT code, 3 runs (180 atoms): 247 to 1,859 s each on 8 vCPUs (AMD EPYC, Intel Xeon).", "the molecule N₂ in each method, with its modes, in our DFT code (2 atoms): 208 s on 8 vCPUs (AMD EPYC 9755).", "the molecule O₂ in each method, in our DFT code (2 atoms): 43 s on one H200.", "rough r²SCAN relaxations of a search, in our DFT code (180 atoms): 44 s on 8 vCPUs (AMD EPYC).", "single points in HSE06, DD-PBE0, HISS, with the search for lower states, in our DFT code (180 atoms): 1,654 s on 16 vCPUs (Intel Xeon).", "HSE06 relaxation and single point, in our DFT code (180 atoms): 451 s on 16 vCPUs (AMD EPYC).", "single points in r²SCAN, HSE06, DD-PBE0, HISS, with the search for lower states, in our DFT code (180 atoms): 11,593 s on 32 vCPUs (Intel Xeon).", "single points in HSE06, with the search for lower states, in our DFT code (180 atoms): 43 s on one H100."]}